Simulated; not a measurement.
{"property": "hyperfine couplings of a paramagnetic defect, as ESR and ENDOR would see them", "host": "zinc-blende GaP", "formula": "GaP", "defect": "Hf on a site of Ga", "symbol": "Hf_Ga", "charge": -1, "spin_S": "1", "method": "Every coupling is calculated by DFT, and not measured, in the plane-wave PAW program VASP 6.6.1 (a patched build), with the tensors as in Szász, Hornos, Marsman and Gali (Phys. Rev. B 88, 075202). Each is under its method's name: the screened hybrid HSE06; DD-PBE0, an unscreened hybrid with a share of 1/ε∞ = 0.107 of exact exchange (with ε∞ from r²SCAN in our DFT code); the meta-GGA r²SCAN; or the GGA PBEsol. With less exact exchange a trapped carrier tends to spread further. The cell has 216 sites, on r²SCAN's lattice from our DFT code, with one mean-value k-point, a cutoff of 400 eV and the PAW files Ga_GW, Hf_sv and P_GW. The starting structure and the spin came from an earlier search over sites, shapes and spins, in r²SCAN and HSE06 in our DFT code. HSE06 relaxed it at that spin, aiming at forces under 0.05 eV/Å. Each method was then made self-consistent at that one structure and spin, from HSE06's orbitals. To show the one k-point's error, which is probably smaller in the hybrids, PBEsol was also run on a 2×2×2 Monkhorst–Pack mesh. It leaves out the frozen core's polarisation at Ga, Hf and P. No quadrupole coupling is given for Hf and Ga, as the field gradient there depends too much on the PAW file or on spin–orbit coupling. No zero-field splitting is given, since this method can't give one for spins on heavier atoms or on separate anions. The calculation is scalar-relativistic, with no spin–orbit coupling, and so has no g shift and no orbital term. It has no vibrations either. Nuclear spins, moments and abundances are from EasySpin's table, after Stone (IAEA INDC(NDS)-0658 and 0650).", "lab_check": "Couplings of a host's own d metal, or of a guest like it, with spin in its d shell are hardly checked, and may be as poor as those of other transition metals. For transition-metal guests' own nuclei, the method missed its check against 28 measured couplings: HSE06's median error in a coupling's size was 39%, with 8 within 30%. DD-PBE0's was 39%, r²SCAN's 51% and PBEsol's 48%. Even the 16 d³ and d⁵ ions of V to Fe, which have little orbital moment, were all too small in size in HSE06, by 30 to 57%. The 5 d⁷ and d⁸ ions of Co, Ni and Cu, whose orbital term is left out, were all too large, by 15 to 216%. For nuclei other than transition-metal guests' own, the method passed its check against 73 measured couplings of 45 centres: HSE06's median error in a coupling's size was 7%, with 65 within 30%. DD-PBE0's was 7%, r²SCAN's 10% and PBEsol's 19%. HSE06's median error in 16 measured quadrupole couplings' sizes was 8%, and 58 of 71 centres had the point group of their source's model. Signs weren't checked, and many of the measured values were read from abstracts or from others' tables. Another 8 measured centres have no finished calculation.", "known_error": "In tests in HSE06 on a few centres, the largest coupling of the atom with the most spin changed by up to 7% in a cell twice as large (5 centres, in SiC, AlN, Si₃N₄ and HfO₂), by up to 3% with a higher cutoff and finer grids (9 centres), and by under 1% when relaxed further (10). In the first two of those tests, weaker couplings changed by up to 11% and 6%. All of those were at the Γ point. For five more centres in smaller cells of InGaZnO₄, In₂O₃ and ZnO, three of them at a mean-value point, the higher cutoff and finer grids changed none by over 4%. In narrower gaps the spin reaches further, and the errors are larger: for Se⁺ in Si, in PBEsol, 512 sites on a mesh changed the nearest Si's coupling by about 20%, and a weaker one by over a factor of two. Each PAW file was tested on a few small radicals or free ions, against all-electron X2C in PySCF in the same functional, with the coupling's operator by our own code. Each isotope below has VASP's error in a for the worst test with s-like spin, and for the worst with pure p or d spin, whose a comes from polarisation alone, where there was such a test. Those errors are percentages of the all-electron HSE06 value, and a positive one lies on the side away from zero. With p or d spin, much of r²SCAN's and PBEsol's difference from HSE06 in a is this error in the core's treatment, so b and the atoms' spins compare the functionals more fairly. The field gradients weren't tested in that way. Quadrupole couplings of B, Zn, Ga, Ge and In may be somewhat off. Searching 47 defects again, with three times the random moves, found a state that was over 0.1 eV lower at 5 of their 154 stable charges (3%), all in oxides.", "definitions": "Couplings are for H = S·A·I, with the state's whole spin S, and include the sign of the isotope's magnetic moment. The isotropic part a is the contact term. The axial part b is half of the dipolar principal value of largest size, so an axial tensor has a + 2b along its axis and a − b across it. At g = 2, 28.0 MHz splits a line by 1 mT. Vzz is the electric field gradient's principal value of largest size, and η is |Vxx − Vyy|/|Vzz|. In the methods other than HSE06, b and Vzz are from the principal values whose axes lie nearest to HSE06's. An atom's spin is the net spin, in electrons, of all the space that is nearer to it than to any other atom, so a vacancy's is shared among its neighbours. The parts by angular momentum are those within its PAW sphere, which misses much of a diffuse orbital and can take in some of a neighbour's. Places are in Å from the defect's middle. They and the axes are in the Cartesian frame of the primitive cell below. A small v is a vacancy.", "notes": ["In DD-PBE0 and PBEsol the spin has clearly less symmetry than the point group given, so the values there are means over unlike nuclei or directions.", "Spin lies in the d shell of Hf. Except in high-spin d⁵ and octahedral d³, the missing orbital term can change its couplings by up to a factor of three, or even their sign."], "structure_in_HSE06": {"in_words": "One Hf lies on a 4-fold site of Ga, with 4 P at 2.48 to 2.49 Å.", "atoms_as_element_x_y_z_spin": ["Hf 0.00 0.00 0.00 0.94", "P 1.44 -1.44 -1.41 0.07", "P -1.41 -1.44 1.44 0.07", "P 1.44 1.41 1.44 0.07", "P -1.44 1.44 -1.43 0.07"]}, "spin_on_all_atoms_by_element": {"HSE06": {"Ga": 0.46, "Hf": 0.94, "P": 0.6}, "DD-PBE0": {"Ga": 0.5, "Hf": 0.85, "P": 0.65}, "r²SCAN": {"Ga": 0.49, "Hf": 0.86, "P": 0.65}, "PBEsol": {"Ga": 0.58, "Hf": 0.72, "P": 0.71}, "PBEsol on the mesh": {"Ga": 0.57, "Hf": 0.72, "P": 0.7}}, "isotopes": {"¹⁷⁷Hf": {"I": "7/2", "γ/2π_MHz/T": 1.728, "Q_barn": 3.37, "natural_abundance_percent": 18.6, "tests_on_radicals": {"with pure d spin": "none", "with s-like spin": {"all_electron_a_in_HSE06_MHz": 511, "VASP's_error_percent": {"HSE06": 10, "r²SCAN": 10, "PBEsol": 12}}, "VASP's_error_in_b_in_HSE06_percent": -7}}, "⁶⁹Ga": {"I": "3/2", "γ/2π_MHz/T": 10.248, "Q_barn": 0.171, "natural_abundance_percent": 60.108, "tests_on_radicals": {"with s-like spin": {"all_electron_a_in_HSE06_MHz": 1783, "VASP's_error_percent": {"HSE06": 1, "r²SCAN": -4, "PBEsol": 1}}, "with pure p spin": {"all_electron_a_in_HSE06_MHz": -310, "VASP's_error_percent": {"HSE06": 6, "r²SCAN": 39, "PBEsol": 2}}, "VASP's_error_in_b_in_HSE06_percent": 3}}, "³¹P": {"I": "1/2", "γ/2π_MHz/T": 17.251, "natural_abundance_percent": 100.0, "tests_on_radicals": {"with s-like spin": {"all_electron_a_in_HSE06_MHz": 1159, "VASP's_error_percent": {"HSE06": 2, "r²SCAN": -4, "PBEsol": 3}}, "with pure p spin": {"all_electron_a_in_HSE06_MHz": 131, "VASP's_error_percent": {"HSE06": 14, "r²SCAN": -21, "PBEsol": 31}}, "VASP's_error_in_b_in_HSE06_percent": -1}}}, "about_the_shells": "No symmetry was imposed on the runs. The approximate point group has those of the crystal's operations that keep the nearby atoms within 0.07 Å (0.2 Å in a flexible network, if its bonds match), and the main spins and their couplings within 15%, in HSE06 or on a mesh if one was run. Spins and tensors are averaged over it, since the supercell and its k-point often have less symmetry than the defect. Where they split like nuclei by more than that, the group found is too low. A shell is the nuclei of one element that lie about as far from the defect's middle and whose principal values match within about 5% of the largest, by symmetry or by chance. Its values are their mean, and its place, neighbours and axis are those of one of them. Only the defect's own atoms, those with the most spin and the most strongly coupled are given, and none that lies nearly as close to the defect's image in the next cell. The values are for one frozen structure, whose spin can be gathered on fewer atoms than ESR finds. A real centre that hops or tunnels between like distortions shows their average, and one on another of the host's sites may differ. This centre's point group is instead that of a tighter relaxation in our DFT code. Its atoms' places here fit that group too, but its main spins or their tensors depart from it by over 15%, so their means are rougher than usual.", "approximate_point_group": "Td", "shells": [{"nucleus": "¹⁷⁷Hf", "count": 1, "role": "the defect's own and the one with the most spin in HSE06", "place_Å": "0.00 0.00 0.00", "neighbours": "4 P at 2.48 to 2.49 Å", "spin_on_each_atom": {"HSE06": 0.94, "DD-PBE0": 0.849, "r²SCAN": 0.859, "PBEsol": 0.717, "PBEsol on the mesh": 0.725}, "spin_in_its_sphere_in_HSE06": {"s": 0.005, "p": 0.004, "d": 0.659}, "isotropic_a_MHz": {"HSE06": -11.6, "DD-PBE0": -2.49, "r²SCAN": 5.74}, "axial_b_MHz": {"HSE06": 0.0, "DD-PBE0": 0.0, "r²SCAN": 0.0, "PBEsol": 0.0, "PBEsol on the mesh": 0.0}, "principal_values_in_HSE06_MHz": [-11.6, -11.6, -11.6]}, {"nucleus": "⁶⁹Ga", "count": 12, "place_Å": "2.76 -2.77 0.00", "from_the_nearest_atom_with_the_most_spin_Å": 3.91, "neighbours": "4 P at 2.34 to 2.37 Å", "spin_on_each_atom": {"HSE06": 0.027, "DD-PBE0": 0.026, "r²SCAN": 0.027, "PBEsol": 0.025, "PBEsol on the mesh": 0.025}, "spin_in_its_sphere_in_HSE06": {"s": 0.017, "p": 0.009, "d": 0.001}, "isotropic_a_MHz": {"HSE06": 138, "DD-PBE0": 141, "r²SCAN": 142, "PBEsol": 132, "PBEsol on the mesh": 133}, "axial_b_MHz": {"HSE06": 1.91, "DD-PBE0": 1.72, "r²SCAN": 1.94, "PBEsol": 1.4, "PBEsol on the mesh": 1.42}, "principal_values_in_HSE06_MHz": [142, 137, 136], "axis_of_b_in_HSE06": "0.49 -0.49 0.71"}, {"nucleus": "³¹P", "count": 4, "place_Å": "-1.41 -1.44 1.44", "from_the_nearest_atom_with_the_most_spin_Å": 2.48, "neighbours": "3 Ga at 2.34 Å and 1 Hf at 2.48 Å", "spin_on_each_atom": {"HSE06": 0.073, "DD-PBE0": 0.073, "r²SCAN": 0.069, "PBEsol": 0.068, "PBEsol on the mesh": 0.068}, "spin_in_its_sphere_in_HSE06": {"s": -0.005, "p": -0.021, "d": 0.019}, "isotropic_a_MHz": {"HSE06": -47.0, "DD-PBE0": -38.4, "r²SCAN": -40.7, "PBEsol": -29.0, "PBEsol on the mesh": -29.5}, "axial_b_MHz": {"HSE06": -0.64, "DD-PBE0": -0.68, "r²SCAN": -0.74, "PBEsol": -0.63, "PBEsol on the mesh": -0.63}, "principal_values_in_HSE06_MHz": [-48.3, -46.3, -46.3], "axis_of_b_in_HSE06": "-0.58 -0.58 0.58"}, {"nucleus": "³¹P", "count": 12, "place_Å": "-4.10 -4.13 1.38", "from_the_nearest_atom_with_the_most_spin_Å": 5.98, "neighbours": "4 Ga at 2.35 to 2.36 Å", "spin_on_each_atom": {"HSE06": 0.008, "DD-PBE0": 0.009, "r²SCAN": 0.01, "PBEsol": 0.01, "PBEsol on the mesh": 0.01}, "spin_in_its_sphere_in_HSE06": {"p": 0.002}, "isotropic_a_MHz": {"HSE06": 8.93, "DD-PBE0": 8.67, "r²SCAN": 8.83, "PBEsol": 8.41, "PBEsol on the mesh": 8.57}, "axial_b_MHz": {"HSE06": 0.76, "DD-PBE0": 0.81, "r²SCAN": 0.88, "PBEsol": 0.78, "PBEsol on the mesh": 0.78}, "principal_values_in_HSE06_MHz": [10.4, 8.32, 8.02], "axis_of_b_in_HSE06": "-0.53 -0.53 0.66"}, {"nucleus": "⁶⁹Ga", "count": 12, "place_Å": "-5.45 -5.48 0.02", "from_the_nearest_atom_with_the_most_spin_Å": 7.73, "neighbours": "4 P at 2.35 to 2.36 Å", "spin_on_each_atom": {"HSE06": 0.003, "DD-PBE0": 0.004, "r²SCAN": 0.004, "PBEsol": 0.005, "PBEsol on the mesh": 0.005}, "isotropic_a_MHz": {"HSE06": 6.35, "DD-PBE0": 6.69, "r²SCAN": 6.64, "PBEsol": 5.94, "PBEsol on the mesh": 5.51}, "axial_b_MHz": {"HSE06": 0.22, "DD-PBE0": 0.22, "r²SCAN": 0.24, "PBEsol": 0.2, "PBEsol on the mesh": 0.21}, "principal_values_in_HSE06_MHz": [6.79, 6.16, 6.1], "axis_of_b_in_HSE06": "0.20 0.20 0.96"}, {"nucleus": "⁶⁹Ga", "count": 12, "place_Å": "2.74 -5.47 -2.71", "from_the_nearest_atom_with_the_most_spin_Å": 6.69, "neighbours": "4 P at 2.36 Å", "spin_on_each_atom": {"HSE06": 0.002, "DD-PBE0": 0.002, "r²SCAN": 0.002, "PBEsol": 0.003, "PBEsol on the mesh": 0.003}, "isotropic_a_MHz": {"HSE06": 5.51, "DD-PBE0": 7.31, "r²SCAN": 7.66, "PBEsol": 10.5, "PBEsol on the mesh": 10.4}, "axial_b_MHz": {"HSE06": 0.07, "DD-PBE0": 0.07, "r²SCAN": 0.09, "PBEsol": 0.07, "PBEsol on the mesh": 0.06}, "principal_values_in_HSE06_MHz": [5.66, 5.45, 5.41], "axis_of_b_in_HSE06": "-0.46 0.76 0.46"}, {"nucleus": "³¹P", "count": 12, "place_Å": "6.84 6.81 1.38", "from_the_nearest_atom_with_the_most_spin_Å": 9.75, "neighbours": "4 Ga at 2.35 to 2.36 Å", "spin_on_each_atom": {"HSE06": 0.003, "DD-PBE0": 0.003, "r²SCAN": 0.004, "PBEsol": 0.004, "PBEsol on the mesh": 0.004}, "isotropic_a_MHz": {"HSE06": 3.11, "DD-PBE0": 3.45, "r²SCAN": 3.68, "PBEsol": 4.08, "PBEsol on the mesh": 4.44}, "axial_b_MHz": {"HSE06": 0.16, "DD-PBE0": 0.18, "r²SCAN": 0.19, "PBEsol": 0.18, "PBEsol on the mesh": 0.17}, "principal_values_in_HSE06_MHz": [3.43, 2.98, 2.92], "axis_of_b_in_HSE06": "0.36 0.36 0.86"}, {"nucleus": "³¹P", "count": 12, "place_Å": "-4.07 1.35 1.38", "from_the_nearest_atom_with_the_most_spin_Å": 4.51, "neighbours": "4 Ga at 2.35 to 2.37 Å", "spin_on_each_atom": {"HSE06": 0.011, "DD-PBE0": 0.012, "r²SCAN": 0.011, "PBEsol": 0.012, "PBEsol on the mesh": 0.012}, "spin_in_its_sphere_in_HSE06": {"p": 0.002, "d": 0.001}, "isotropic_a_MHz": {"HSE06": -1.61, "DD-PBE0": -1.39, "r²SCAN": -1.39, "PBEsol": -0.62, "PBEsol on the mesh": -0.86}, "axial_b_MHz": {"HSE06": 0.66, "DD-PBE0": 0.74, "r²SCAN": 0.72, "PBEsol": 0.69, "PBEsol on the mesh": 0.7}, "principal_values_in_HSE06_MHz": [-2.68, -1.85, -0.29], "axis_of_b_in_HSE06": "0.00 -0.71 0.71"}], "agreement_between_methods": {"about": "Each is against HSE06. The overlap is 1 − Σ|s − s′|/Σ(|s| + |s′|) over all atoms, and is 1 where their spins are the same. The counts and the mean are over the shells above that have a principal value of 5 MHz or more in HSE06, and the mean is of the changes' sizes, in the principal value whose axis lies nearest to that of HSE06's largest.", "DD-PBE0": {"overlap_of_the_atoms'_spins": 0.95, "shells_with_the_same_sign_of_a": "6 of 6", "same_strongest_shell": true, "mean_change_in_the_largest_principal_value_percent": 23}, "r²SCAN": {"overlap_of_the_atoms'_spins": 0.95, "shells_with_the_same_sign_of_a": "5 of 6", "same_strongest_shell": true, "mean_change_in_the_largest_principal_value_percent": 35}, "PBEsol": {"overlap_of_the_atoms'_spins": 0.87, "shells_with_the_same_sign_of_a": "5 of 6", "same_strongest_shell": true, "mean_change_in_the_largest_principal_value_percent": 44}}, "host_crystal": {"space_group": "F-43m", "primitive_cell_Å": ["2.7260 -2.7260 0.0000", "-2.7260 0.0000 -2.7260", "2.7260 2.7260 0.0000"], "supercell_matrix": [[-3, -6, -3], [-3, 0, 3], [-3, 0, -3]], "nearest_image_Å": 16.4}, "run_times": ["a rough start in PBEsol or PBEsol+U, an HSE06 relaxation, and the couplings in HSE06 and then in the three other methods, and in PBEsol on a mesh, in VASP (216 atoms): 15,602 s on 32 vCPUs (Intel Xeon)."]}